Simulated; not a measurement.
{"formula": "RuAs4", "space_group": "P-1", "property": "Mössbauer parameters", "of": {"nucleus": "99Ru"}, "method": {"name": "r²SCAN", "program": "dft", "known_error": "In our tests its isomer shifts missed 11 measured ones by 0.06 mm/s on average, of a range of 1.9."}, "notes": ["The parameters are for atoms at rest. Velocities are for the γ ray of 89.4 keV. The coupling is eQVzz, for the excited level's tabulated quadrupole moment Q of +231 mb (Stone, IAEA, INDC(NDS)-0833, 2021). A site's number counts its element's sites in the structure's order.", "The isomer shift is against Ru metal, from the density at the nucleus by a straight line that is fitted to the measured shifts of 11 sites. Four of those are complex ions, which we calculated in salts of our own choice. We haven't compared this nucleus's calculated couplings with measured ones.", "Where the asymmetry is near 1, the signs and Vzz's axis say little."], "structure": {"cell": {"a": 5.067, "b": 7.607, "c": 8.086, "alpha": 110.53, "beta": 90.6, "gamma": 100.81}, "sites": [["Ru", "1a", 0, 0, 0], ["Ru", "2i", 0.0603, 0.6221, 0.3287], ["As", "2i", 0.1585, 0.1626, 0.7861], ["As", "2i", 0.1892, 0.7034, 0.8757], ["As", "2i", 0.2623, 0.4266, 0.4538], ["As", "2i", 0.3295, 0.9079, 0.5578], ["As", "2i", 0.3859, 0.1628, 0.2242], ["As", "2i", 0.3962, 0.6304, 0.1074]], "relaxed_in": "r²SCAN", "starting_structure": "a guess, made by putting other elements into another crystal's structure, and relaxing or resizing it with learned potentials"}, "values": {"sites": {"Ru1": {"isomer_shift_mm_per_s": -0.5, "quadrupole_coupling_mm_per_s": 0.51, "Vzz_1e21_V_per_m2": 6.63, "asymmetry": 0.91, "Vzz_axis": "towards a neighbouring As"}, "Ru2": {"isomer_shift_mm_per_s": -0.48, "quadrupole_coupling_mm_per_s": -0.38, "Vzz_1e21_V_per_m2": -4.91, "asymmetry": 0.48, "Vzz_axis": "at 17° to its shortest bond (to As)"}}, "mean_isomer_shift_mm_per_s": -0.49}, "ground_state": {"method": "r²SCAN", "program": "dft", "energy_above_hull_meV_per_atom": 30, "magnetic_order": "none"}, "notes_on_the_results": {"notes": ["By Löwdin's projections, Ru1's d orbitals hold 7.48 electrons, and dxy + dx²−y² − (dxz + dyz)/2 − dz² is +0.07, with z along the axis of Vzz; Ru2's d orbitals hold 7.49 electrons, and dxy + dx²−y² − (dxz + dyz)/2 − dz² is −0.07, with z along the axis of Vzz. These counts move charge from anions to cations, so they compare only between sites with like neighbours, and to about 0.03 electron. A positive imbalance makes Vzz more positive, but uneven p orbitals, which aren't counted, often outweigh it.", "The remaining notes are on the crystal's structure and ground state.", "At its size, the gap in r²SCAN is typically 20 to 40% too narrow, by our tests, and can be under half the real one."]}, "run_times": {"this_property": ["r²SCAN single point with electric field gradients (15 atoms, 160 k-points): 29 s on 16 vCPUs (Intel Xeon).", "r²SCAN single point (15 atoms, 160 k-points): 31 s on 16 vCPUs (Intel Xeon).", "Together these used 16 vCPU-minutes."]}}